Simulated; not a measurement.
{"formula": "MgAl2Te4", "space_group": "P-42m", "property": "effective masses", "method": {"name": "r²SCAN+rVV10 without spin–orbit coupling or phonons, as the bare bands' conductivity masses, averaged over each edge's carriers at 300 K", "program": "The DFT code and BoltzTraP2 26.3.1", "known_error": "In our tests against HSE06 with spin–orbit coupling, r²SCAN's mean masses were 8% off for the electrons of 12 semiconductors and 13% off for the holes of nine, which were mostly too light."}, "notes": ["A carrier's mass is the harmonic mean over directions.", "The distance to the next band is the least at one k-point, among the states within 0.1 eV of the edge.", "Spin–orbit coupling on its heavy atoms can change the masses markedly.", "Coordinates of k are in the reciprocal axes of the conventional cell.", "The remaining notes are on the crystal's structure and ground state.", "The gap in r²SCAN+rVV10 is typically 20 to 30% too narrow, by our tests.", "With spin–orbit coupling a gap in r²SCAN+rVV10 is usually too narrow, so it needn't be nearer the real one than the gap without."], "caution": "Some of these results are doubtful; see the notes after them.", "structure": {"cell": {"a": 5.962, "c": 6.309}, "sites": [["Mg", "1a", 0, 0, 0], ["Al", "2f", 0.5, 0, 0.5], ["Te", "4n", 0.2708, 0.2708, 0.2485]], "relaxed_in": "r²SCAN+rVV10", "starting_structure": "a calculated one from the Alexandria database"}, "values": {"electron_mass_mₑ": 0.39, "electron_masses_by_direction_mₑ": {"in the ab plane": 0.42, "along c": 0.33}, "electron_density_of_states_mass_mₑ": 0.64, "effective_density_of_conduction_states_at_300_K_per_cm3": 1.3e+19, "conduction_bottom_at": "Γ", "distance_to_the_next_conduction_band_eV": 0.0, "hole_mass_mₑ": 0.9, "hole_masses_by_direction_mₑ": {"in the ab plane": 0.66, "along c": 3.3}, "hole_density_of_states_mass_mₑ": 5.1, "effective_density_of_valence_states_at_300_K_per_cm3": 2.9e+20, "valence_top_at": "near k = (0.25, 0.25, 0)", "distance_to_the_next_valence_band_eV": 0.0}, "ground_state": {"method": "r²SCAN+rVV10", "program": "dft", "energy_above_hull_meV_per_atom": 17, "magnetic_order": "none"}, "notes_on_the_results": {"notes": ["With spin–orbit coupling the conduction bottom is at a point near k = (0.49, 0.49, 0.5), so the electrons' masses may differ from these.", "With spin–orbit coupling the valence top is at Γ, so the holes' masses may differ from these.", "The remaining notes are on the crystal's structure and ground state.", "The crystal lies 17 meV per atom above another structure of this formula, one built by analogy with a form of ZnAl₂Te₄, in space group I-4."]}, "run_times": {"this_property": ["r²SCAN+rVV10 single point with band energies, 2 runs (7 atoms, 48 k-points): 7 s (bands at 1 k-point) and 12 s (bands at 36 k-points) on 4 vCPUs (AMD EPYC).", "r²SCAN+rVV10 single point with band energies, 5 runs (7 atoms, 48 k-points): from 10 s (bands at 251 k-points) to 15 s (bands at 320 k-points) on 16 vCPUs (AMD EPYC), summing to 63 s.", "BoltzTraP2, band interpolation and Boltzmann transport (7 atoms, 8 bands, 692 irreducible k-points): 15 s on 4 vCPUs (Intel Xeon).", "Together these used 19 vCPU-minutes."]}}